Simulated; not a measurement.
{"title": "Diffusion of Na through TaB₂, by Ta vacancies", "series": ["Guests in TaB₂, on the Ta site", "Na in conducting borides, oxides and phosphides, on a metal's site"], "method": "Plane-wave PAW DFT in our DFT code, in a neutral periodic cell of the ideal crystal, of fixed size, at 0 K, with no zero-point energy or spin–orbit coupling. The learned potentials PET-MAD-S 1.6 and PET-OMat-S 1.0 proposed starting structures, and give none of the values. r²SCAN relaxed them with quicker settings: a 2×2×2 k-mesh, a smearing of 0.2 eV, coarser grids, larger cores for a host's late metals, and plane waves that fade out around 390 eV. r²SCAN's energies are single points at those structures, on a 6×6×5 mesh (interpolated from a coarser one) with that cutoff at 390 eV and a search for lower electronic and magnetic states, and are extrapolated from a smearing of 0.1 eV to none. PBEsol, RPBE and optB86b-vdW gave single points on the coarse mesh, with spin only where r²SCAN has moments and with those structures stretched to each one's own lattice, and take r²SCAN's correction for the mesh. Tantalum has 13 valence electrons.", "search": "As the barrier was high, each potential led a search of its own. In the one that is kept, the potential found 13 forms and tried 81 paths between them. Over both, r²SCAN made 28 relaxations, screened the saddles that could matter by single points, and made 17 climbing-image elastic bands, from bent starts. No saddle's vibrations were calculated. The search allows one vacancy, within 5.6 Å of the guest, and at most one host atom on a wrong site, so it leaves out clusters of vacancies. This is diffusion through the perfect lattice, while in a real film grain boundaries are often much faster.", "definitions": "The migration barrier is the highest saddle of the lowest path found on which the guest can travel without end, over the defect's lowest form. The pair has to travel as a whole, so the vacancy must also get round the guest, or leave it and come back. A binding energy is positive where the two attract. The activation energies are the highest saddle over the lone guest on its site, with and without the cost of making the vacancy, and hold at low temperature while few guests are paired. But where a vacancy costs less than the binding energy, most guests on these sites are paired in equilibrium, so the one with equilibrium vacancies counts from the pair, and equals the migration barrier. Clusters aren't allowed for. A guest that prefers another sort of site has to pay that difference too. A removed host atom joins its own pure element (body-centred cubic Ta; α-rhombohedral B), so energies for different sites aren't for one equilibrium. A relaxation volume is by how much the defect would swell the crystal at a fixed shape (which the bulk modulus also assumes), and directions are on the conventional cell's three axes.", "known_errors": "Against measurements, the main method's activation energies with equilibrium vacancies, taken at a pure element's chemical potential or midway between the two and not at these records' narrower limits, were 51% off on average (2.25 eV, and at worst 101% too high, for Mo in MoSi₂) for 10 cases in TiC, ZrC, NbC, NiAl, MoSi₂, TiSi₂, CoSi₂ and TiN, and 9 were too high. That misses our mark for the values. The other functionals erred alike. The cell's size and the search's limits explain a part. The rest, which wasn't tested, is probably that real samples are off stoichiometry, and diffuse by clusters of defects or along boundaries. So diffusion in a real film may be many decades faster. The barrier wasn't checked apart from the other terms. In tests, a final mesh 1.6 times as dense moved 9 barriers by 0.01 eV on average (0.4% of their size, and 0.03 eV at most), and 21 vacancies' formation energies by 0.03 eV on average (1.4% of their size, and 0.13 eV at most). Cells of twice the size moved 14 barriers by 0.09 eV on average (3.0% of their size, and 0.39 eV at most), and 12 vacancies' formation energies by 0.07 eV on average (2.3% of their size, and 0.29 eV at most). VASP in our DFT code's place moved 7 barriers by 0.01 eV on average (0.3% of their size, and 0.02 eV at most), and 4 vacancies' formation energies by 0.01 eV on average (0.3% of their size, and 0.02 eV at most). The search can miss a lower path or form. Of 53 routes that a test searched again, twice as hard and with other potentials, 4 ended with a saddle or a resting form over 0.1 eV lower, and 2 with one that much higher, by up to 23% of the barrier. Binding energies are less sure in proportion. The denser mesh moved 7 of them by 0.03 eV on average (9% of their size, and 0.06 eV at most), and the larger cells moved 10 by 0.04 eV (10%, and 0.14 eV at most).", "host": {"name": "TaB₂", "structure": "AlB₂ type", "space_group": "P6/mmm (191)", "r²SCAN lattice constants, Å": [3.09, 3.09, 3.304], "r²SCAN bulk modulus, GPa": 315, "supercell": "192 sites, at least 12.36 Å from their images", "formation energy, eV per atom": {"r²SCAN": -0.68, "PBEsol": -0.71, "RPBE": -0.63, "optB86b-vdW": -0.66}, "r²SCAN mean Bader charges, e": {"Ta": 1.53, "B": -0.76}}, "values": {"migration barrier, eV": {"r²SCAN": 6.64, "PBEsol": 6.88, "RPBE": 6.39, "optB86b-vdW": 6.54}, "vacancy's formation energy, eV": {"against pure Ta": {"r²SCAN": 0.17, "PBEsol": 0.76, "RPBE": 0.18, "optB86b-vdW": 0.42}}, "binding energy of the lowest pair, eV": {"r²SCAN": 0.0, "PBEsol": -0.01, "RPBE": 0.0, "optB86b-vdW": 0.0}, "activation energy at a fixed concentration of vacancies, eV": {"r²SCAN": 6.63, "PBEsol": 6.89, "RPBE": 6.39, "optB86b-vdW": 6.55}, "r²SCAN binding energy of a pair 5.35 Å apart, eV": 0.0, "the path's highest hop that moves the guest": {"in which": "the guest moves 2.99 Å", "its top over the lowest pair, eV": {"r²SCAN": 3.48, "PBEsol": 3.41, "RPBE": 3.2, "optB86b-vdW": 3.34}}, "directions": "That barrier is for travel within the (0 0 1) plane or any equivalent. A vacancy that goes further than 5.6 Å from the guest wasn't tried, and might open more directions at that barrier.", "migration barrier in all three dimensions (an upper bound), eV": {"r²SCAN": 8.77, "PBEsol": 9.1, "RPBE": 8.29, "optB86b-vdW": 8.67}, "agreement": "r²SCAN, PBEsol, RPBE and optB86b-vdW put the migration barrier from 6.39 to 6.88 eV, a spread of 7% of r²SCAN's value."}, "rates": {"about": "Each is log₁₀ of a rate in s⁻¹, as ν exp(−E/kT) with that functional's energy. ν is 4.3 THz, the frequency in a sine-shaped well of the limiting hop's r²SCAN height, length and mass. That leaves out the entropy and the number of equivalent hops, which can add two or more decades, and an error of 0.1 eV is 0.75 decades at 400 °C.", "one pair's passages over the highest saddle": {"100 °C": {"r²SCAN": -77.0, "PBEsol": -80.3, "RPBE": -73.6, "optB86b-vdW": -75.7}, "400 °C": {"r²SCAN": -37.1, "PBEsol": -38.9, "RPBE": -35.2, "optB86b-vdW": -36.3}, "800 °C": {"r²SCAN": -18.5, "PBEsol": -19.7, "RPBE": -17.4, "optB86b-vdW": -18.1}}}, "the lowest form, in r²SCAN": {"form": "The guest is on a site of Ta, 0.0 Å from its centre. Empty site: Ta (5.3 Å from the guest).", "guest's nearest atoms' distances, Å": {"B": [2.43, 2.43, 2.43, 2.43, 2.43, 2.43, 2.43, 2.43, 2.43, 2.43, 2.43, 2.43], "Ta": [3.09, 3.09, 3.09, 3.09, 3.1, 3.1]}, "guest's Bader charge, e": 0.79, "guest's Bader volume, Å³": 5.7, "guest's moment, μB": 0.0, "relaxation volume, Å³": -3.9, "atoms around the guest (x y z from it, Å)": "B 1.54 -0.89 1.66; B -1.54 -0.89 -1.66; B 1.54 -0.89 -1.66; B -1.54 -0.89 1.66; B 1.54 0.89 -1.65; B 1.54 0.89 1.65; B -1.54 0.89 -1.65; B -1.54 0.89 1.65; B 0.00 1.78 1.65; B 0.00 1.78 -1.65; B 0.00 -1.79 -1.65; B 0.00 -1.79 1.65; Ta 3.09 0.00 0.00; Ta -3.09 0.00 0.00; Ta -1.54 -2.68 0.00; Ta 1.54 -2.68 0.00; Ta 1.55 2.68 0.00; Ta -1.55 2.68 0.00; Ta 0.00 0.00 3.33; Ta 0.00 0.00 -3.33"}, "the highest saddle, in r²SCAN": {"on a hop in which": "an atom of Ta moves 3.04 Å", "that atom's nearest atoms' distances, Å": {"B": [2.11, 2.11, 2.17, 2.17, 2.69, 2.69], "Ta": [2.66]}, "guest's nearest atoms' distances, Å": {"B": [2.42, 2.42, 2.42, 2.42, 2.43, 2.43, 2.43, 2.43, 2.46, 2.46, 2.47, 2.47], "Ta": [3.05, 3.06, 3.13, 3.14]}, "guest's Bader charge, e": 0.79, "guest's Bader volume, Å³": 5.8, "guest's moment, μB": 0.0, "relaxation volume, Å³": 4.7, "atoms around the guest (x y z from it, Å)": "B 1.53 -0.89 1.64; B 1.53 -0.89 -1.64; B -0.02 -1.75 1.67; B -0.02 -1.75 -1.67; B -1.57 -0.84 1.65; B 1.50 0.93 1.67; B -1.57 -0.84 -1.65; B 1.50 0.93 -1.67; B -0.04 1.83 1.65; B -0.04 1.83 -1.65; B -1.58 0.94 1.65; B -1.58 0.94 -1.65; Ta 3.05 0.19 0.00; Ta -1.58 -2.62 0.00; Ta -3.13 0.06 0.00; Ta 1.49 2.76 0.00; Ta -1.59 2.74 0.00; Ta -0.05 0.06 3.35; Ta -0.05 0.06 -3.35"}, "path": {"about": "Energies here are r²SCAN's with the quicker settings, over form A, which is the lowest with the final ones. These hops can be repeated without end, and each round advances the guest by 1.55 Å along [1 0 0] on average.", "forms": {"A": {"energy, eV": 0.0, "form": "The guest is on a site of Ta, 0.0 Å from its centre. Empty site: Ta (5.3 Å from the guest)."}, "B": {"energy, eV": 0.69, "form": "The guest is on a site of Ta, 0.05 Å from its centre. Empty site: Ta (3.0 Å from the guest)."}}, "hops": [{"from": "A", "to": "B", "in which": "an atom of Ta moves 3.04 Å", "top, eV": 6.49}, {"from": "B", "to": "B", "in which": "the guest moves 2.99 Å", "top, eV": 3.44}, {"from": "B", "to": "A", "in which": "an atom of Ta moves 3.04 Å", "top, eV": 6.49}]}, "notes_on_the_results": {"doubts": ["In r²SCAN this ideal crystal would gain by forming vacancies at any chemical potentials, so a real one probably differs from it, and nothing is given for an equilibrium."]}, "run_times": ["r²SCAN relaxation of the perfect supercell, in our DFT code (192 atoms): 106 s on 16 vCPUs (AMD EPYC).", "r²SCAN single points at the full cutoff, on the fine mesh with a search for lower electronic states, and on the coarse mesh, in our DFT code, 2 runs (191 to 192 atoms): 726 to 793 s each on 16 vCPUs (AMD EPYC).", "single points in PBEsol, RPBE, optB86b-vdW, in our DFT code, 2 runs (191 to 192 atoms): 202 to 213 s each on 8 vCPUs (AMD EPYC).", "relaxations of a reference crystal or molecule in each functional, in our DFT code, 8 runs (1 to 36 atoms): 5 to 49 s each on 8 vCPUs (AMD EPYC).", "a search for forms and paths with the learned potential PET-OMat-S 1.0, which only proposes structures (191 atoms): 1,479 s on 8 vCPUs (AMD EPYC).", "a stretch of the search for the lowest path, which is many r²SCAN relaxations and elastic bands, in our DFT code, 2 runs (191 atoms): 122 to 540 s each on one H100.", "a search for forms and paths with the learned potential PET-MAD-S 1.6, which only proposes structures (191 atoms): 2,812 s on 8 vCPUs (Intel Xeon).", "r²SCAN single points at the full cutoff, on the fine mesh with a search for lower electronic states, and on the coarse mesh, in our DFT code, 5 runs (191 to 192 atoms): 33 to 45 s each on one H100.", "single points in PBEsol, RPBE, optB86b-vdW, in our DFT code, 2 runs (191 to 192 atoms): 13 to 54 s each on one H100.", "a search for single sites' forms with the learned potential PET-OMat-S 1.0, which only proposes structures, 2 runs (191 to 192 atoms): 95 to 785 s each on 4 vCPUs (AMD EPYC).", "r²SCAN relaxations of one site, in our DFT code, 2 runs (191 to 192 atoms): 107 to 123 s each on 8 vCPUs (AMD EPYC, Intel Xeon 6975P-C)."]}